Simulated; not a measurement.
{"formula": "Ba2GeTe2Se2", "space_group": "P2_1/m", "property": "point defect", "of": {"defect": "F on Se's site"}, "method": {"name": "HSE06 supercell at one k-point, with the atoms held where r²SCAN+rVV10 left them after a search in PBEsol, and corrected for its size", "program": "VASP 6.6.1, with our DFT code for the band gap and the permittivities, and pydefect 0.10.1 for the correction"}, "notes": ["Charges from +1 to −1 were calculated, in a supercell of 56 atoms whose images lie 12.3 Å apart. There, at one mean-value k-point, away from Γ, VASP relaxed eleven defect structures with PBEsol, and then, with r²SCAN+rVV10, the best at each charge that the defect held. A relaxation stops, often at its first step in the second functional, once it is predicted to gain under 4 meV more in the first or 8 meV in the second, and that gain is counted. One that runs out of steps may have up to 50 meV left. The size correction (after Kumagai and Oba) uses a static permittivity of 11.3 to 14.1 by axis.", "Only the nearest neighbours are listed, so longer bonds may be left out.", "The remaining notes are on the crystal's structure and ground state.", "Without spin–orbit coupling, a narrow gap in r²SCAN+rVV10 of a compound of Sb, Te, Hg or Tl can be too wide as well as too narrow.", "With spin–orbit coupling a gap in r²SCAN+rVV10 is usually too narrow, so it needn't be nearer the real one than the gap without."], "caution": "Some of these results are doubtful; see the notes after them.", "values": {"host_band_gap_eV": 1.55, "stable_charges": null, "transition_levels": [{"charges": "+1/-1", "above_valence_band_eV": null, "below_conduction_band_eV": null}]}, "structure": {"cell": {"a": 7.429, "b": 7.211, "c": 9.296, "beta": 108.36}, "sites": [["Ba", "2e", 0.219, 0.25, 0.0546], ["Ba", "2e", 0.2292, 0.25, 0.5568], ["Ge", "2e", 0.7856, 0.25, 0.1989], ["Te", "2e", 0.6062, 0.25, 0.3955], ["Te", "2e", 0.6144, 0.25, 0.9112], ["Se", "4f", 0.0039, 0.0041, 0.7458]], "relaxed_in": "r²SCAN+rVV10", "starting_structure": "a calculated one from the Materials Project"}, "ground_state": {"method": "r²SCAN+rVV10", "program": "our DFT code", "energy_above_hull_meV_per_atom": 0, "magnetic_order": "none"}, "notes_on_the_results": {"notes": ["VASP then ran HSE06 on four of the defect's structures and on the perfect cell, with the atoms held. Those are the states that were stable in r²SCAN or might become so, and the hybrid hasn't tested any other charge. The valence-band top is the perfect cell's highest level, moved by r²SCAN's step from its k-point to the true top, and the gap of 1.6 eV is HSE06's by our DFT code. These values leave out spin–orbit coupling, which narrows the ground state's gap by 0.11 eV.", "As the Fermi level rises through the gap, the defect's charge seems to go from +1 to −1. (+1/−1) isn't settled: at a charge of 0, the study in r²SCAN, with self-interaction taken out, traps its electron, and the hybrid binds it less than that study does, and by under 0.6 eV if at all, on a structure from that study. Whatever that state's energy, the charges +1 and −1 cross 1.05 eV above the valence-band top and 0.51 eV below the conduction-band bottom, so the donor level is at least that deep. The charge of −1 may not be stable at all, since the state at a charge of 0 may lie lower.", "Counting from the valence-band top, the study from r²SCAN+rVV10's energies, in the same gap, has (+1/−1) at 0.93 eV.", "At a charge of +1, it has 1 Ge at 1.93 Å and 2 Ba at 2.79 to 3.05 Å, where Se had 1 Ge at 2.36 Å and 3 Ba at 3.30 to 3.35 Å (of which 1 Ba is now 4.04 Å away), and lies 0.9 Å off the site. At a charge of −1, it has 2 Ba at 2.45 to 2.48 Å and 1 Ge at 2.61 Å, where Se had 1 Ge at 2.36 Å and 3 Ba at 3.30 to 3.35 Å (of which 1 Ba is now 4.40 Å away), and lies 1.3 Å off the site.", "These further numbers aren't settled. A state at a charge of 0 isn't counted, since a carrier is bound less than in r²SCAN with its self-interaction taken out. If it is counted, then by HSE06's own states, at +1, 0 and −1, the metastable (+1/0) lies 0.28 eV below the conduction-band bottom."], "on_the_method": {"known_error": "Twenty donors' levels were 0.13 eV from measured ones on average, but the eight deeper than 0.1 eV were 0.3 off and the worst 1.2."}}, "run_times": {"this_property": ["Our DFT code, r²SCAN single point (14 atoms, 24 k-points): 16 s on 4 vCPUs (AMD EPYC).", "Our DFT code, r²SCAN single point (14 atoms, 90 k-points): 15 s on 16 vCPUs (AMD EPYC).", "Our DFT code, r²SCAN single point with band energies (14 atoms, 24 k-points, bands at 75 k-points): 16 s on 16 vCPUs (AMD EPYC).", "Our DFT code, r²SCAN single point with band energies (14 atoms, 24 k-points, bands at 22 k-points): 26 s on 4 vCPUs (AMD EPYC).", "Our DFT code, HSE06 single point with band energies (14 atoms, 36 k-points, bands at 3 k-points): 3.2 min on 32 vCPUs (AMD EPYC).", "Our DFT code, r²SCAN single point with band energies (14 atoms, 40 k-points, bands at 4 k-points): 19 s on 4 vCPUs (AMD EPYC).", "Our DFT code, r²SCAN DFPT Γ-point phonons, permittivity and Born charges with their ground state (14 atoms, 60 k-points, further k-points of its own for the field's response): 3.7 min on 16 vCPUs (AMD EPYC).", "pydefect, finite-size charge corrections, 15 runs: 2 to 4 s each on 4 vCPUs, summing to 36 s.", "Its runs, timed or not, include those on the perfect crystal, and the semilocal search for the defect's structures."]}}